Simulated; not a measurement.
{"formula": "Bi2MgS4", "space_group": "C2/m", "property": "electronic permittivity and Born charges", "method": {"name": "HSE06 perturbation theory, with the ions held, on the structure from r²SCAN", "program": "dft", "known_error": "In our tests of HSE06 on 19 crystals without moments, the electronic permittivity was typically 2% from the measured one, and at worst 35% too low."}, "notes": ["The indices and the reflectance, at normal incidence, hold well below the gap and above the vibrations, and the polarisability is by Clausius and Mossotti's relation. A single permittivity is a mean over directions, and the single index and the reflectance follow from the mean electronic permittivity. The principal indices are listed lowest first, and the birefringence is their spread.", "Tensors have x along a and y in the plane of a and b, and a Born tensor is that of the atom at its site's listed position, with a row for each direction of the field. An element's sites are numbered in the structure's order.", "The structure's stability wasn't tested in HSE06.", "The values leave out spin–orbit coupling.", "The remaining notes are on the crystal's structure and ground state.", "Without spin–orbit coupling, the gap in r²SCAN of a compound of Pb, Bi or Po can be far wider than the real one, as it is in PbTe and Bi₂Te₃.", "With spin–orbit coupling a gap in r²SCAN is usually too narrow, so it needn't be nearer the real one than the gap without."], "caution": "Some of these results are doubtful; see the notes after them.", "structure": {"cell": {"a": 12.774, "b": 3.919, "c": 15.033, "beta": 114.83}, "sites": [["Bi", "4i", 0.222, 0, 0.37], ["Bi", "4i", 0.3532, 0, 0.1367], ["Mg", "2a", 0, 0, 0], ["Mg", "2c", 0, 0, 0.5], ["S", "4i", 0.0099, 0, 0.1717], ["S", "4i", 0.1659, 0, 0.6766], ["S", "4i", 0.3441, 0, 0.9605], ["S", "4i", 0.3936, 0, 0.5476]], "relaxed_in": "r²SCAN", "starting_structure": "a calculated one from the Open Quantum Materials Database"}, "values": {"electronic_permittivity": 7.95, "refractive_index": 2.82, "principal_refractive_indices": [2.68, 2.737, 3.029], "birefringence": 0.349, "reflectance_below_the_gap": 0.227, "electronic_polarisability_Å3_per_formula_unit": 28.5, "electronic_permittivity_tensor": [[7.22, 0, 0.1], [0, 9.17, 0], [0.1, 0, 7.46]], "born_charges_e": [{"site": "Bi1", "mean": 4.43, "tensor": [[3.4, 0, 0.52], [0, 5.5, 0], [-0.25, 0, 4.37]]}, {"site": "Bi2", "mean": 4.28, "tensor": [[3.26, 0, -0.13], [0, 5.8, 0], [0.62, 0, 3.79]]}, {"site": "Mg1", "mean": 2.53, "tensor": [[3.4, 0, -0.56], [0, 2.68, 0], [-0.56, 0, 1.5]]}, {"site": "Mg2", "mean": 2.58, "tensor": [[3.52, 0, 0.39], [0, 2.76, 0], [0.46, 0, 1.47]]}, {"site": "S1", "mean": -2.79, "tensor": [[-2.48, 0, -0.69], [0, -3.56, 0], [-1.15, 0, -2.32]]}, {"site": "S2", "mean": -2.8, "tensor": [[-2.25, 0, 0.59], [0, -4.17, 0], [0.91, 0, -1.98]]}, {"site": "S3", "mean": -2.72, "tensor": [[-2.59, 0, -0.23], [0, -3.04, 0], [-0.32, 0, -2.54]]}, {"site": "S4", "mean": -2.95, "tensor": [[-2.81, 0, 0.03], [0, -3.25, 0], [0.23, 0, -2.8]]}]}, "ground_state": {"method": "r²SCAN", "program": "dft", "energy_above_hull_meV_per_atom": 0, "magnetic_order": "none"}, "notes_on_the_results": {"notes": ["Those differ slightly, which adds to the error of any difference between the runs, and can by itself fail a check.", "The field's k-mesh was a little too coarse. So HSE06's response is corrected by two thirds of the change that r²SCAN shows from that mesh to a converged one, since HSE06's electronic permittivity changed by about that share in our tests. Uncorrected, the mean electronic permittivity is 7.76."]}, "run_times": {"this_property": ["HSE06 single point (14 atoms, 25 k-points): 18 s on 16 vCPUs (AMD EPYC).", "HSE06 DFPT permittivity and Born charges with their ground state (14 atoms, 25 k-points): 14 min on 32 vCPUs (AMD EPYC).", "r²SCAN DFPT permittivity and Born charges with their ground state (14 atoms, 25 k-points): 63 s on 16 vCPUs (AMD EPYC).", "r²SCAN DFPT permittivity and Born charges with their ground state (14 atoms, 54 k-points, further k-points of its own for the field's response): 37 s on 16 vCPUs (AMD EPYC).", "Together these used 8.0 vCPU-hours."]}}